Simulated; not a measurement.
{"formula": "Y3NiZn2", "space_group": "Pnma", "property": "relaxed structure and formation energy", "method": {"name": "r²SCAN", "program": "dft", "known_error": "On alloys and other crystals with few anions or none in our tests, it missed measured formation enthalpies by 0.05 eV per atom and volumes by 1.5% on average. Its competing phases and elements may have used any of our builds. Put on one zero, their energies agreed within 0.13 meV per atom in nine of ten, but about one magnetic run in fifty ended in another state."}, "notes": ["A learned potential took the relaxation's first steps, and DFT finished it. No distortion of lower symmetry was looked for, except any that an order of spins or orbitals brings, so the crystal may be unstable against one.", "The hull is built from a list of measured and predicted phases of these elements, in the same method. Most of those were relaxed by a learned potential and then loosely by DFT, which in a few left the potential's cell as it was.", "In our tests the cohesive energies of 22 transition metals missed by 0.4 eV per atom on average, and a compound carries its elements' errors in proportion.", "The states at the Fermi level are averaged over about 0.1 eV.", "A label such as Y1 counts that element's sites, in the structure's order.", "The formation energy is relative to hcp Y (ferromagnetic in r²SCAN, unlike the real metal; the moments lower that metal by about 40 meV per Y atom), ferromagnetic fcc Ni and hcp Zn.", "Our list of phases has no other structure of this formula, so none was compared."], "structure": {"cell": {"a": 11.976, "b": 4.501, "c": 9.907}, "sites": [["Y", "4c", 0.0578, 0.25, 0.1119], ["Y", "4c", 0.2401, 0.25, 0.7871], ["Y", "4c", 0.3949, 0.25, 0.0662], ["Ni", "4c", 0.1195, 0.25, 0.3729], ["Zn", "4c", 0.2996, 0.25, 0.4877], ["Zn", "4c", 0.4872, 0.25, 0.7915]], "relaxed_in": "r²SCAN", "before_relaxation": {"source": "a calculated one from the Alexandria database", "space_group": "Pnma", "cell": {"a": 12.038, "b": 4.532, "c": 9.936}, "sites": [["Y", "4c", 0.059, 0.25, 0.11], ["Y", "4c", 0.2399, 0.25, 0.7872], ["Y", "4c", 0.3944, 0.25, 0.0664], ["Ni", "4c", 0.1188, 0.25, 0.3731], ["Zn", "4c", 0.3015, 0.25, 0.488], ["Zn", "4c", 0.4885, 0.25, 0.7899]]}}, "values": {"formation_energy_eV_per_atom": -0.354, "energy_above_hull_meV_per_atom": 28, "cohesive_energy_eV_per_atom": 3.68, "band_gap_eV": 0.0, "states_at_fermi_level_per_eV_per_atom": 0.62, "unenhanced_sommerfeld_coefficient_mJ_per_K2_per_mol_of_atoms": 1.45, "density_g_per_cm3": 5.67, "volume_Å3_per_atom": 22.25, "magnetic_order": "none", "dimensions_of_bonding": 3, "is_polar": false, "nearest_neighbours_Å": {"Ni–Zn": 2.44, "Y–Ni": 2.69}, "neighbours": {"Y1": "1 Ni at 2.69 Å, 5 Zn (2 at 2.92, 2 at 3.08 and 1 at 3.25 Å) and 2 Y at 3.45 Å", "Y2": "2 Ni at 2.93 Å, 5 Zn at 2.96 to 3.13 Å and 3 Y (1 at 3.33 and 2 at 3.53 Å)", "Y3": "3 Ni (1 at 2.76 and 2 at 2.96 Å), 5 Zn (1 at 2.94, 2 at 3.01 and 2 at 3.33 Å) and 5 Y (1 at 3.33, 2 at 3.53 and 2 at 3.62 Å)", "Ni": "3 Zn (1 at 2.44 and 2 at 2.71 Å) and 6 Y at 2.69 to 2.96 Å", "Zn1": "1 Ni at 2.44 Å and 8 Y at 3.04 to 3.33 Å", "Zn2": "2 Ni at 2.71 Å and 7 Y at 2.92 to 3.13 Å"}, "shortest_distances_of_other_pairs_Å": {"Zn–Zn": 3.76}, "lowest_mixture_of_other_formulas": [{"formula": "YZn", "space_group": "Pm-3m", "share_of_atoms": 0.667, "formation_energy_eV_per_atom": -0.385, "structure_is_from": "the Materials Project"}, {"formula": "YNi", "space_group": "Pnma", "share_of_atoms": 0.333, "formation_energy_eV_per_atom": -0.374, "structure_is_from": "the Materials Project"}], "energy_above_that_mixture_meV_per_atom": 28}, "notes_on_the_results": {"notes": ["The relaxed crystal is itself among the listed phases, one from Alexandria.", "No lower state came from starting with parallel or opposed spins."]}, "run_times": {"relaxation_and_ground_state": ["The learned potential PET-OMat, first guess at the structure, which DFT may not use (24 atoms): 11 s on 4 vCPUs (AMD EPYC).", "r²SCAN single point (24 atoms, 20 k-points, spin-polarised): 67 s on 4 vCPUs (Intel Xeon).", "r²SCAN single point, 14 runs: from 10 s (24 atoms, 90 k-points, light settings) to 2.9 min (48 atoms, 45 k-points, spin-polarised, light settings) on 16 vCPUs, summing to 9.3 min.", "r²SCAN relaxation (24 atoms, 72 k-points, 5 steps): 50 s on 16 vCPUs (Intel Xeon).", "r²SCAN single point with band energies (24 atoms, 84 k-points, bands at 102 k-points): 76 s on 16 vCPUs (Intel Xeon).", "Together these used 3.1 vCPU-hours."]}}